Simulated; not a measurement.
{"formula": "Ti4CrRh3", "space_group": "P4/mmm", "property": "orbital make-up of the electronic states", "method": {"name": "r²SCAN, with Löwdin's projections of the states", "program": "our DFT code", "known_error": "In our tests on 61 crystals, our DFT code and VASP agreed within 0.05 eV on a centre and 1 point on a share nine times in ten, but another choice of orbitals often changes a share by 10 to 60% of itself, and typically moves a centre by 0.1 eV, or by 0.3 for an early metal's d and 0.7 for a metal's p."}, "notes": ["Our DFT code projects the states on free atoms' orbitals, made orthogonal by Löwdin's method, and our own script averages over energy, so counts and shares are approximate.", "A shell's centre is the mean energy of the middle 80% of its filled states, over all its element's atoms, and its marks are the means around their 10% and 90% points. Its count includes its share of the bonds, so a formally empty shell has one too.", "Energies are from the Fermi level, and states are counted down to −12 eV, or −17 for Ti 3d and Cr 3d. A shell may have gaps between its marks, so its centre is a mean and needn't be a level. Weight in a distant band can pull a mark far out, and the centre too.", "Densities of states are of both spins, and are converged to about 5%, except beside narrow peaks and in dips. Those at the Fermi level are averaged over about 0.1 eV, so beside a steep edge they take in its tail.", "The rest of the states lies in shells that aren't named, such as most elements' outer s, or in no orbital, as between the atoms. Most metals' empty p shells aren't projected on, so their neighbours' counts and shares take in part of that weight.", "The remaining notes are on the crystal's structure and ground state.", "r²SCAN puts the magnetic metals Cr, Fe and Co too low in energy beside many of their compounds, so one that has been made can seem unstable, most of all where that element is among its competing phases.", "r²SCAN can give a metal moments that are too large, or that the real one lacks, and can choose the wrong order."], "caution": "The crystal's structure or ground state is in some doubt; see the notes after the results.", "structure": {"cell": {"a": 3.085, "c": 12.2}, "sites": [["Ti", "2g", 0, 0, 0.1186], ["Ti", "2g", 0, 0, 0.3737], ["Cr", "1c", 0.5, 0.5, 0], ["Rh", "1d", 0.5, 0.5, 0.5], ["Rh", "2h", 0.5, 0.5, 0.2525]], "relaxed_in": "r²SCAN", "starting_structure": "a guess, made by putting other elements into a known structure and scaling its cell"}, "values": {"filled_shells": {"Ti 3d": {"electrons_per_atom": 2.8, "centre_eV": -2.48, "lower_mark_eV": -4.8, "upper_mark_eV": -0.5}, "Cr 3d": {"electrons_per_atom": 5.3, "centre_eV": -1.53, "lower_mark_eV": -3.0, "upper_mark_eV": -0.5}, "Rh 4d": {"electrons_per_atom": 8.3, "centre_eV": -3.65, "lower_mark_eV": -5.0, "upper_mark_eV": -2.0}}, "states_at_the_fermi_level_per_eV_per_atom": 0.79, "mean_states_per_eV_per_atom_in_ranges_from_the_fermi_level": {"−1.5 to 0 eV": 0.74, "−0.3 to 0 eV": 0.66, "0 to 0.3 eV": 1.04, "0 to 1.5 eV": 1.44}, "shares_at_the_fermi_level_percent": {"Ti 3d": 52, "Rh 4d": 28, "Cr 3d": 11, "the rest": 9}, "states_at_the_fermi_level_per_eV_per_atom_of_its_element": {"Ti 3d": 0.82, "Cr 3d": 0.68, "Rh 4d": 0.58}}, "ground_state": {"method": "r²SCAN", "program": "our DFT code", "energy_above_hull_meV_per_atom": 32, "magnetic_order": "ferromagnetic", "kind_of_order_is_decided_in_this_method": false}, "notes_on_the_results": {"notes": ["Within 1.5 eV of the Fermi level the density of states, per eV and atom and averaged over about 0.1 eV, is highest (1.77) at +1.10 eV. Within 1.5 eV of the Fermi level it is lowest (0.52) at −0.30 eV.", "The remaining notes are on the crystal's structure and ground state.", "The magnetic order is undecided, since the lowest states are too close to rank with confidence."]}, "run_times": {"this_property": ["Our DFT code, r²SCAN single point with density of states (8 atoms, 432 k-points, 2,646-point k-mesh for the density of states, spin-polarised): 34 s on 16 vCPUs (AMD EPYC)."]}}